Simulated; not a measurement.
{"formula": "Cr2Ni3Rh3", "space_group": "Pmmm", "property": "magnetic ground state among collinear orders", "method": {"name": "r²SCAN", "program": "dft", "known_error": "On metals of V to Ni other than oxides and halides in our tests, it told rightly whether a magnet has a net moment or is an antiferromagnet in 82 of 96, made strong magnets' net moments 14% too large on average, and gave moments to 13 of 22 that have no magnetic order. Its competing phases and elements may have used any of our builds. Put on one zero, their energies agreed within 0.13 meV per atom in nine of ten, but about one magnetic run in fifty ended in another state."}, "notes": ["The moments are spins alone, and a site's is that within a sphere whose radius is about 0.4 of its atom's shortest bond.", "A label such as Ni1 counts that element's sites, in the structure's order.", "The polarisation is averaged over about 0.1 eV.", "Moments that are too large can reverse the polarisation's sign, as they do in iron.", "r²SCAN puts the magnetic metals Cr, Fe and Co too low in energy beside many of their compounds, so one that has been made can seem unstable, most of all where that element is among its competing phases.", "In our tests r²SCAN made most magnetic metals' net moments too large, a few by over half. A weak moment can be several times too large, and even a large one may not be real."], "caution": "Some of these results are doubtful; see the notes after them.", "structure": {"cell": {"a": 3.695, "b": 3.735, "c": 7.209}, "sites": [["Cr", "2q", 0, 0, 0.2469], ["Ni", "1e", 0, 0.5, 0], ["Ni", "2t", 0.5, 0.5, 0.2466], ["Rh", "1b", 0.5, 0, 0], ["Rh", "1d", 0.5, 0, 0.5], ["Rh", "1g", 0, 0.5, 0.5]], "relaxed_in": "r²SCAN", "starting_structure": "a calculated one from the Alexandria database"}, "values": {"magnetic_order": "ferrimagnetic", "kind_of_order_is_decided_in_this_method": true, "net_moment_μB_per_formula_unit": 2.02, "magnetisation_T": 0.24, "site_moments_μB": {"Cr": 2.66, "Ni1": -0.58, "Ni2": -0.77, "Rh1": -0.48, "Rh2": -0.58, "Rh3": -0.64}, "spin_polarisation_at_fermi_level_percent": 71, "list_of_orders": [{"order": "parallel spins on Cr with Ni1, Ni2, Rh2 and Rh3 opposed", "energy_meV_per_magnetic_atom": 0}, {"order": "spins opposed in all of the Cr–Cr pairs at 3.56 Å, all at 3.65 Å, all at 3.69 Å and all at 3.73 Å", "energy_meV_per_magnetic_atom": 24}, {"order": "spins opposed in none of the Cr–Cr pairs at 3.56 Å, all at 3.65 Å, all at 3.69 Å and all at 3.73 Å", "energy_meV_per_magnetic_atom": 40}, {"order": "spins opposed in all of the Cr–Cr pairs at 3.56 Å, none at 3.65 Å, none at 3.69 Å and none at 3.73 Å", "energy_meV_per_magnetic_atom": 43}]}, "ground_state": {"method": "r²SCAN", "program": "dft", "energy_above_hull_meV_per_atom": 32}, "notes_on_the_results": {"notes": ["By their coarse meshes of k-points, the list's energies can be several meV off.", "Spins are parallel out to 2.56 Å, and opposed in all of the Cr–Ni1 pairs at 2.58 Å and in all of the Cr–Ni2 pairs at 2.63 Å.", "This is the lowest state found from 19 collinear starts. The list's distances and energies, per Cr or Ni atom, are from rougher runs with fewer k-points, on the structure relaxed from parallel spins. With the two compared states relaxed and with the full k-points, the best other state whose large spins aren't parallel lies 24 meV per Cr or Ni atom higher. The list leaves out further states, from +49 up."]}}